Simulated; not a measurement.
{"formula": "TlCuCdS2", "space_group": "P2/c", "property": "band gap", "method": {"name": "HSE06, without phonons or spin–orbit coupling, but for the values that name the coupling", "program": "dft", "known_error": "In our tests on 80 compounds of Cu or Ag, HSE06 missed the measured gap by 0.35 eV on average, and was usually too narrow."}, "notes": ["HSE06's band edges were sought on its k-mesh, at points where the ground state's bands lie at or near their edges, and where its own levels pointed to a narrower gap. So a place that symmetry doesn't fix is usually taken from those bands, and is only rough.", "The change that spin–orbit coupling makes to the gap is from HSE06 made self-consistent with it.", "Coordinates of k are in the reciprocal axes of the conventional cell."], "structure": {"cell": {"a": 7.003, "b": 5.202, "c": 6.892, "beta": 105.94}, "sites": [["Tl", "2e", 0, 0.2948, 0.25], ["Cu", "2b", 0.5, 0.5, 0], ["Cd", "2f", 0.5, 0.9858, 0.25], ["S", "4g", 0.2683, 0.222, 0.942]], "relaxed_in": "r²SCAN+rVV10", "starting_structure": "a calculated one from the Alexandria database"}, "values": {"band_gap_eV": 2.0, "gap_type": "indirect", "valence_top_at": "zone-boundary point k = (0, 0.5, 0)", "conduction_bottom_at": "Γ", "least_direct_gap_eV": 2.58, "least_direct_gap_at": "near k = (0.14, 0.38, −0.24)", "band_gap_with_spin_orbit_eV": 1.91, "least_direct_gap_with_spin_orbit_eV": 2.47}, "ground_state": {"method": "r²SCAN+rVV10", "program": "dft", "energy_above_hull_meV_per_atom": 72, "band_gap_eV": 1.51, "band_gap_with_spin_orbit_eV": 1.41, "magnetic_order": "none"}, "run_times": {"this_property": ["HSE06 single point with band energies, 2 runs (10 atoms): 11 s (18 k-points, bands at 4 k-points) and 20 s (48 k-points, bands at 7 k-points) on 16 vCPUs (Intel Xeon).", "HSE06+SOC single point with band energies (10 atoms, 18 k-points, bands at 4 k-points): 1.7 min on 16 vCPUs (Intel Xeon).", "Together these used 35 vCPU-minutes."]}}